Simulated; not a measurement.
{"formula": "BaScHO2", "space_group": "P3_221", "property": "effective masses", "method": {"name": "r²SCAN without spin–orbit coupling or phonons, as the bare bands' conductivity masses, averaged over each edge's carriers at 300 K", "program": "The DFT code and BoltzTraP2 26.3.1", "known_error": "In our tests against HSE06 with spin–orbit coupling, r²SCAN's mean masses were 8% off for the electrons of 12 semiconductors and 13% off for the holes of nine, which were mostly too light."}, "notes": ["A carrier's mass is the harmonic mean over directions.", "The distance to the next band is the least at one k-point, among the states within 0.1 eV of the edge.", "The remaining notes are on the crystal's structure and ground state.", "The gap in r²SCAN is typically 20 to 30% too narrow, by our tests."], "values": {"electron_mass_mₑ": 1.9, "electron_masses_by_direction_mₑ": {"in the ab plane": 1.8, "along c": 2.1}, "electron_density_of_states_mass_mₑ": 3.7, "effective_density_of_conduction_states_at_300_K_per_cm3": 1.8e+20, "conduction_bottom_at": "L", "distance_to_the_next_conduction_band_eV": 0.02, "hole_mass_mₑ": 1.8, "hole_masses_by_direction_mₑ": {"in the ab plane": 2.0, "along c": 1.4}, "hole_density_of_states_mass_mₑ": 2.4, "effective_density_of_valence_states_at_300_K_per_cm3": 9.6e+19, "valence_top_at": "H", "distance_to_the_next_valence_band_eV": 0.32}, "structure": {"cell": {"a": 5.896, "c": 7.174}, "sites": [["Ba", "3a", 0.3383, 0, "2/3"], ["Sc", "3b", 0.3628, 0, "1/6"], ["O", "6c", 0.1479, 0.6557, 0.0181], ["H", "3a", 0.8569, 0, "2/3"]], "relaxed_in": "r²SCAN", "starting_structure": "a calculated one from the Open Quantum Materials Database"}, "ground_state": {"method": "r²SCAN", "program": "dft", "energy_above_hull_meV_per_atom": 0, "magnetic_order": "none"}, "run_times": {"this_property": ["r²SCAN single point with band energies (15 atoms, 4×4×4 k-mesh, bands at 38 k-points): 12 s on 4 vCPUs (AMD EPYC).", "r²SCAN single point with band energies, 4 runs (15 atoms, 4×4×4 k-mesh): from 10 s (bands at 219 k-points) to 21 s (bands at 320 k-points) on 16 vCPUs (AMD EPYC), summing to 55 s.", "BoltzTraP2, band interpolation and Boltzmann transport (15 atoms, 6 bands, 465 irreducible k-points): 5 s on 4 vCPUs (Intel Xeon).", "Together these used 16 vCPU-minutes."]}}